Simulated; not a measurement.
{"formula": "Sr3Y2Ge3O12", "space_group": "Ia-3d", "property": "phonon spectrum", "method": {"name": "harmonic phonons by finite displacements in r²SCAN", "program": "The DFT code for the forces and phonopy 4.13 for the interpolation, with our own scripts for the force constants and sums", "known_error": "In our tests of r²SCAN on insulators without moments, the highest optical frequency at Γ, without any longitudinal shift, was typically 1.3% from the measured one (91 crystals) and the entropy at 298 K 1.2% (62), with nine in ten within about 6 and 4%, but one soft polar mode was 30% too low."}, "notes": ["The force constants are from frozen waves at 2 distinct wavevectors, on a superlattice that is at least 13 Å across.", "The LO–TO splitting is from Born charges and ε∞ found by perturbation theory with r²SCAN.", "The sums over the modes are given whether or not the crystal survives to each temperature, and leave out anharmonicity and thermal expansion.", "An instability between the calculated wavevectors could be missed, as could a weak one to a uniform strain.", "The Debye temperature is that of a Debye spectrum with the same mean frequency, and can lie far from the usual one, which rests on the sound waves.", "The dispersion's lines are in the reciprocal axes of the conventional cell, and run from Γ up to the wave that doubles the primitive cell. A point with * is interpolated, which is least sure for the lowest branches, and can make a real mode imaginary. At ζ = 0 the longitudinal modes have their shift for that direction. Only the lowest and the highest modes are listed, and … stands for the rest.", "The remaining notes are on the crystal's structure and ground state.", "The gap in r²SCAN is typically 20 to 30% too narrow, by our tests."], "values": {"has_imaginary_modes": false, "highest_frequency_cm-1": 787, "optical_frequencies_at_gamma_cm-1": [72, 72, 72, 79, 79, 79, 102, 102, 102, 103, 103, 103, 108, 111, 111, 111, 111, 111, 112, 112, 112, 114, 116, 116, 116, 120, 120, 120, 123, 123, 123, 127, 127, 137, 137, 137, 153, 153, 153, 153, 153, 155, 155, 155, 161, 161, 161, 162, 162, 162, 167, 167, 167, 169, 169, 169, 178, 178, 178, 178, 182, 182, 182, 185, 185, 185, 187, 191, 191, 200, 200, 200, 203, 203, 203, 204, 204, 204, 206, 223, 223, 223, 223, 223, 224, 224, 224, 224, 226, 226, 245, 245, 245, 260, 260, 260, 263, 263, 263, 264, 264, 264, 269, 269, 269, 276, 276, 276, 279, 282, 282, 288, 288, 288, 295, 295, 295, 297, 297, 297, 302, 302, 312, 312, 312, 313, 313, 313, 322, 322, 328, 339, 339, 344, 346, 346, 346, 346, 351, 358, 358, 358, 360, 360, 360, 366, 366, 366, 377, 377, 377, 377, 377, 377, 381, 381, 381, 395, 395, 395, 403, 403, 409, 410, 410, 430, 430, 430, 439, 440, 440, 441, 441, 441, 441, 441, 441, 448, 448, 448, 449, 449, 449, 455, 455, 474, 474, 474, 497, 641, 641, 641, 649, 649, 649, 656, 656, 656, 659, 659, 659, 666, 666, 666, 675, 675, 675, 683, 683, 683, 683, 683, 693, 693, 693, 705, 705, 729, 729, 729, 739, 745, 749, 749, 754, 754, 754, 757, 757, 760, 760, 760, 771, 773, 787, 787, 787], "frequencies_at_zone_boundary_cm-1": {"H": [66, 66, 66, 66, 66, 66, 68, 68, 74, 74, 74, 74, 106, 106, 106, 106, 106, 106, 111, 111, 111, 111, 125, 125, 125, 125, 125, 125, 131, 131, 131, 131, 132, 132, 132, 132, 132, 132, 134, 134, 148, 148, 148, 148, 148, 148, 155, 155, 155, 155, 155, 155, 167, 167, 167, 167, 167, 167, 173, 173, 173, 173, 173, 173, 175, 175, 193, 193, 193, 193, 193, 193, 205, 205, 208, 208, 208, 208, 208, 208, 220, 220, 220, 220, 223, 223, 223, 223, 223, 223, 235, 235, 235, 235, 235, 235, 261, 261, 261, 261, 267, 267, 267, 267, 267, 267, 274, 274, 277, 277, 277, 277, 277, 277, 289, 289, 289, 289, 289, 289, 298, 298, 312, 312, 312, 312, 312, 312, 312, 312, 312, 312, 338, 338, 338, 338, 338, 338, 351, 351, 351, 351, 351, 351, 356, 356, 356, 356, 364, 364, 373, 373, 373, 373, 373, 373, 386, 386, 386, 386, 386, 386, 420, 420, 420, 420, 420, 420, 432, 432, 432, 432, 432, 432, 437, 437, 437, 437, 440, 440, 440, 440, 440, 440, 456, 456, 478, 478, 478, 478, 478, 478, 642, 642, 642, 642, 657, 657, 657, 657, 657, 657, 660, 660, 660, 660, 671, 671, 676, 676, 676, 676, 676, 676, 707, 707, 707, 707, 707, 707, 748, 748, 748, 748, 748, 748, 756, 756, 757, 757, 757, 757, 757, 757, 775, 775, 775, 775, 775, 775]}, "dispersion_cm-1": {"(ζ, 0, 0)": {"ζ = 0": [0, 0, 0, 72, 72, 74, 79, 79, 79, 102, 102, 102, 103, 103, 103, 108, 111, 111, 111, 111, 111, 112, 112, 112, 114, 116, 116, 117, 120, 120, 120, 123, 123, 123, "…", 760, 760, 760, 769, 771, 773, 787, 787, 787], "ζ = 1/2*": [37, 37, 68, 74, 74, 76, 82, 85, 85, 88, 90, 90, 92, 97, 97, 99, 107, 109, 112, 112, 115, 115, "…", 768, 773, 776, 783, 783, 783], "ζ = 1": [66, 66, 66, 66, 66, 66, 68, 68, 74, 74, 74, 74, 106, 106, 106, 106, 106, 106, 111, 111, 111, 111, 125, 125, 125, 125, 125, 125, 131, 131, 131, 131, 132, 132, 132, 132, 132, 132, 134, 134, 148, 148, 148, 148, 148, 148, 155, 155, 155, 155, 155, 155, 167, 167, 167, 167, 167, 167, 173, 173, 173, 173, 173, 173, 175, 175, "…", 707, 707, 707, 707, 707, 707, 748, 748, 748, 748, 748, 748, 756, 756, 757, 757, 757, 757, 757, 757, 775, 775, 775, 775, 775, 775]}, "(ζ, ζ, 0)": {"ζ = 0": [0, 0, 0, 72, 72, 74, 79, 79, 79, 102, 102, 102, 103, 103, 103, 108, 111, 111, 111, 111, 111, 112, 112, 112, 114, 116, 116, 117, 120, 120, 120, 123, 123, 123, "…", 760, 760, 760, 769, 771, 773, 787, 787, 787], "ζ = 1/4*": [26, 36, 53, 69, 77, 77, 79, 82, 84, 94, 95, 95, 101, 101, 103, 104, "…", 773, 774, 783, 787, 787], "ζ = 1/2*": [51, 51, 69, 69, 84, 84, 85, 85, 90, 90, 93, 93, 97, 97, 99, 99, 103, 103, 108, 108, 113, 113, 118, 118, 119, 119, 121, 121, 123, 123, "…", 757, 757, 765, 765, 771, 771, 776, 776, 787, 787]}, "(ζ, ζ, ζ)": {"ζ = 0": [0, 0, 0, 72, 72, 74, 79, 79, 79, 102, 102, 102, 103, 103, 103, 108, 111, 111, 111, 111, 111, 112, 112, 112, 114, 116, 116, 117, 120, 120, 120, 123, 123, 123, "…", 760, 760, 760, 769, 771, 773, 787, 787, 787], "ζ = 1/2*": [73, 73, 73, 73, 79, 79, 79, 79, 94, 94, 94, 94, 96, 96, 96, 96, 107, 107, 107, 107, 115, 115, 115, 115, 124, 124, 124, 124, 126, 126, 126, 126, 133, 133, 133, 133, 137, 137, 137, 137, 137, 137, 137, 137, 147, 147, 147, 147, 150, 150, 150, 150, 158, 158, 158, 158, 165, 165, 165, 165, "…", 743, 743, 743, 743, 748, 748, 748, 748, 754, 754, 754, 754, 768, 768, 768, 768, 783, 783, 783, 783], "ζ = 1": [66, 66, 66, 66, 66, 66, 68, 68, 74, 74, 74, 74, 106, 106, 106, 106, 106, 106, 111, 111, 111, 111, 125, 125, 125, 125, 125, 125, 131, 131, 131, 131, 132, 132, 132, 132, 132, 132, 134, 134, 148, 148, 148, 148, 148, 148, 155, 155, 155, 155, 155, 155, 167, 167, 167, 167, 167, 167, 173, 173, 173, 173, 173, 173, 175, 175, "…", 707, 707, 707, 707, 707, 707, 748, 748, 748, 748, 748, 748, 756, 756, 757, 757, 757, 757, 757, 757, 775, 775, 775, 775, 775, 775]}}, "density_of_states": {"bin_width_cm-1": 40, "percent_of_modes": [0, 2, 8, 11, 9, 9, 7, 8, 6, 7, 6, 6, 0, 0, 0, 0, 8, 4, 5, 3]}, "mean_frequency_cm-1": 347, "mean_frequency_by_element_cm-1": {"Sr": 144, "Y": 199, "Ge": 295, "O": 436}, "debye_temperature_of_the_mean_frequency_K": 666, "widest_gap_cm-1": 144, "branch_groups": [{"branches": 192, "range_cm-1": [0, 497], "kinetic_energy_percent": {"O": 53, "Sr": 19, "Ge": 16, "Y": 12}}, {"branches": 48, "range_cm-1": [641, 787], "kinetic_energy_percent": {"O": 87, "Ge": 12}}], "zero_point_energy_meV_per_atom": 64.6, "vibrational_free_energy_meV_per_atom": {"50 K": 64, "100 K": 63, "200 K": 53, "298 K": 36, "600 K": -53, "1000 K": -227}, "vibrational_entropy_J_per_K_mol_atoms": {"50 K": 1.2, "100 K": 5.0, "200 K": 13.3, "298 K": 20.3, "600 K": 35.4, "1000 K": 47.6}, "isochoric_heat_capacity_J_per_K_mol_atoms": {"50 K": 3.0, "100 K": 8.5, "200 K": 15.7, "298 K": 19.3, "600 K": 23.2, "1000 K": 24.3}, "isochoric_specific_heat_at_298_K_J_per_g_K": 0.454, "mean_on_site_force_constant_N_per_m": {"Sr": 126, "Y": 255, "Ge": 547, "O": 215}, "rms_displacement_along_one_axis_at_298_K_Å": {"Sr": 0.08, "Y": 0.069, "Ge": 0.064, "O": 0.082}, "rms_displacement_along_one_axis_at_0_K_Å": {"Sr": 0.039, "Y": 0.035, "Ge": 0.035, "O": 0.056}}, "structure": {"cell": {"a": 13.113}, "sites": [["Sr", "24c", 0.125, 0, 0.25], ["Y", "16a", 0, 0, 0], ["Ge", "24d", 0.375, 0, 0.25], ["O", "96h", 0.0395, 0.0518, 0.659]], "relaxed_in": "r²SCAN", "starting_structure": "a calculated one from the Materials Project"}, "ground_state": {"method": "r²SCAN", "program": "dft", "energy_above_hull_meV_per_atom": 0, "magnetic_order": "none"}, "notes_on_the_results": {"notes": ["The optical frequencies at Γ are without the shift of the longitudinal modes, which takes none above the highest.", "The zone's boundary is listed only where a wave doubles the cell. The softest mode there has 38% of its kinetic energy on Sr, 24% on Y, 20% on Ge and 17% on O."]}, "run_times": {"this_property": ["r²SCAN single point (80 atoms, 2×2×2 k-mesh): 36 s on 4 vCPUs (AMD EPYC).", "r²SCAN single point, 18 runs: from 21 s (80 atoms, 2×2×2 k-mesh) to 53 s (160 atoms, 4 k-points) on 16 vCPUs (AMD EPYC), summing to 9.8 min.", "r²SCAN DFPT permittivity and Born charges with their ground state (80 atoms, 2×2×2 k-mesh, further k-points of its own for the field's response): 66 s on 16 vCPUs (AMD EPYC).", "phonopy, phonon spectrum and thermal properties from given force constants (80 atoms): 14 s on 4 vCPUs (Intel Xeon).", "phonopy, phonon density of states from given force constants (80 atoms): 4 s on 4 vCPUs (Intel Xeon).", "phonopy, phonon dispersion from given force constants (80 atoms): 4 s on 4 vCPUs (Intel Xeon).", "Together these used 3.0 vCPU-hours."]}}